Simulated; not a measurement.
{"formula": "Zr5Sn3", "space_group": "P6_3/mcm", "property": "cell", "units": {"volume": "Å³ per atom", "a": "Å", "c": "Å"}, "notes": ["A calculated cell leaves out zero-point and thermal expansion, unless its method names them.", "The starting structure is a calculated one from the Materials Project, with 16 atoms in the primitive cell.", "A method without structure_from relaxed the crystal itself. Its time sums all of its runs on this crystal, with any search of magnetic orders. A method with structure_from starts from that ground state, whose runs its time leaves out, and so does one with relaxed_again_from, which then relaxes the crystal by its own method. Runs on elements and free atoms, which many crystals share, are mostly left out too. Machines differ, so like runs' times can differ severalfold. K-points are counted before symmetry."], "calculated": {"learned potentials": [{"method": "MACE-MPA-0 (a learned potential that was trained on PBE), at its own relaxed structure and not DFT's", "program": "UPET 0.3.1; MACE 0.3.16; ASE 3.30", "calculation": "a look by learned potentials", "values": {"volume": 23.11}, "vCPU_hours": 0.43, "longest_run": "The learned potentials MACE-MPA-0, PET-MAD, PET-OMat and PET-OMATPES, relaxation in each (6 atoms): 31 s on 4 vCPUs (Intel Xeon)", "time_is_shared_with": ["PET-MAD", "PET-OMATPES", "PET-OMat"]}, {"method": "PET-MAD (a learned potential that was trained on r²SCAN), at its own relaxed structure and not DFT's", "program": "UPET 0.3.1; MACE 0.3.16; ASE 3.30", "calculation": "a look by learned potentials", "values": {"volume": 22.77}, "vCPU_hours": 0.43, "longest_run": "The learned potentials MACE-MPA-0, PET-MAD, PET-OMat and PET-OMATPES, relaxation in each (6 atoms): 31 s on 4 vCPUs (Intel Xeon)", "time_is_shared_with": ["PET-OMATPES", "PET-OMat", "MACE-MPA-0"]}, {"method": "PET-OMat (a learned potential that was trained on PBE), at its own relaxed structure and not DFT's", "program": "UPET 0.3.1; MACE 0.3.16; ASE 3.30", "calculation": "a look by learned potentials", "values": {"volume": 22.88}, "vCPU_hours": 0.43, "longest_run": "The learned potentials MACE-MPA-0, PET-MAD, PET-OMat and PET-OMATPES, relaxation in each (6 atoms): 31 s on 4 vCPUs (Intel Xeon)", "time_is_shared_with": ["PET-MAD", "PET-OMATPES", "MACE-MPA-0"]}, {"method": "PET-OMATPES (a learned potential that was trained on r²SCAN), at its own relaxed structure and not DFT's", "program": "UPET 0.3.1; MACE 0.3.16; ASE 3.30", "calculation": "a look by learned potentials", "values": {"volume": 22.81}, "vCPU_hours": 0.43, "longest_run": "The learned potentials MACE-MPA-0, PET-MAD, PET-OMat and PET-OMATPES, relaxation in each (6 atoms): 31 s on 4 vCPUs (Intel Xeon)", "time_is_shared_with": ["PET-MAD", "PET-OMat", "MACE-MPA-0"]}], "the local density approximation": [{"method": "LDA", "program": "our DFT code", "values": {"volume": 21.56, "a": 8.376, "c": 5.678}, "vCPU_hours": 0.21, "longest_run": "Our DFT code, LDA single point (16 atoms, 324 k-points): 25 s on 4 vCPUs (Intel Xeon)"}], "GGAs": [{"method": "BLYP", "program": "our DFT code", "values": {"volume": 23.89, "a": 8.654, "c": 5.895}, "vCPU_hours": 0.52, "longest_run": "Our DFT code, BLYP single point (16 atoms, 96 k-points, spin-polarised, light settings): 37 s on 4 vCPUs (AMD EPYC)"}, {"method": "PBE", "program": "VASP 6.6.1", "values": {"volume": 22.9, "a": 8.535, "c": 5.808}}, {"method": "PBE", "program": "our DFT code", "values": {"volume": 22.89, "a": 8.538, "c": 5.802}, "vCPU_hours": 0.69, "longest_run": "Our DFT code, PBE single point (16 atoms, 96 k-points, spin-polarised, light settings): 50 s on 16 vCPUs (Intel Xeon)"}, {"method": "PBEsol", "program": "our DFT code", "values": {"volume": 22.09, "a": 8.441, "c": 5.727}, "vCPU_hours": 0.18, "longest_run": "Our DFT code, PBEsol single point (16 atoms, 150 k-points, spin-polarised, light settings): 21 s on 4 vCPUs (AMD EPYC)"}, {"method": "PBEsol", "program": "VASP 6.6.1", "values": {"volume": 22.09, "a": 8.438, "c": 5.731}}, {"method": "revPBE", "program": "our DFT code", "values": {"volume": 23.25, "a": 8.58, "c": 5.834}, "vCPU_hours": 0.75, "longest_run": "Our DFT code, revPBE single point (16 atoms, 96 k-points, spin-polarised, light settings): 86 s on 4 vCPUs (Intel Xeon)"}, {"method": "RPBE", "program": "our DFT code", "values": {"volume": 23.38, "a": 8.596, "c": 5.847}, "vCPU_hours": 0.71, "longest_run": "Our DFT code, RPBE single point (16 atoms, 96 k-points, spin-polarised, light settings): 69 s on 4 vCPUs (Intel Xeon)"}], "GGAs with dispersion forces": [{"method": "BEEF-vdW", "program": "VASP 6.6.1", "values": {"volume": 22.99, "a": 8.552, "c": 5.807}}, {"method": "optB86b-vdW", "program": "VASP 6.6.1", "values": {"volume": 22.43, "a": 8.483, "c": 5.758}}, {"method": "optB88-vdW", "program": "VASP 6.6.1", "values": {"volume": 22.77, "a": 8.524, "c": 5.79}}, {"method": "PBE+D3", "program": "our DFT code", "values": {"volume": 22.11, "a": 8.447, "c": 5.724}, "vCPU_hours": 0.22, "longest_run": "Our DFT code, PBE+D3 relaxation (16 atoms, 175 k-points, 5 steps): 21 s on 16 vCPUs (AMD EPYC)"}, {"method": "rev-vdW-DF2", "program": "VASP 6.6.1", "values": {"volume": 22.49, "a": 8.487, "c": 5.769}}, {"method": "revPBE+D3", "program": "our DFT code", "values": {"volume": 21.79, "a": 8.411, "c": 5.691}, "vCPU_hours": 0.3, "longest_run": "Our DFT code, revPBE+D3 single point (16 atoms, 150 k-points, spin-polarised, light settings): 45 s on 4 vCPUs (Intel Xeon)"}, {"method": "rVV10", "program": "VASP 6.6.1", "values": {"volume": 23.24, "a": 8.577, "c": 5.835}}, {"method": "vdW-DF-cx", "program": "VASP 6.6.1", "values": {"volume": 22.17, "a": 8.452, "c": 5.734}}, {"method": "vdW-DF2", "program": "VASP 6.6.1", "values": {"volume": 24.33, "a": 8.708, "c": 5.929}}, {"method": "vdW-DF3-opt2", "program": "VASP 6.6.1", "values": {"volume": 22.41, "a": 8.481, "c": 5.757}}], "meta-GGAs": [{"method": "LAK", "program": "VASP 6.6.1", "values": {"volume": 23.82, "a": 8.646, "c": 5.888}, "notes_on_the_results": {"notes": ["With the PAW file Sn_sv_GW, LAK's forces can be rough on this run's grid, so the atoms' positions and the cell may be slightly off."]}}, {"method": "MS2", "program": "VASP 6.6.1", "values": {"volume": 22.4, "a": 8.472, "c": 5.766}}, {"method": "r²SCAN", "program": "our DFT code", "values": {"volume": 22.78, "a": 8.521, "c": 5.795}, "vCPU_hours": 1.1, "longest_run": "Our DFT code, r²SCAN single point (16 atoms, 96 k-points, spin-polarised, light settings): 2.1 min on 4 vCPUs (AMD EPYC)"}, {"method": "r²SCAN", "program": "VASP 6.6.1", "values": {"volume": 22.79, "a": 8.524, "c": 5.795}}, {"method": "r²SCAN", "program": "ABINIT 10.8.3", "values": {"volume": 22.78, "a": 8.522, "c": 5.795}}, {"method": "r²SCAN+D3", "program": "our DFT code", "values": {"volume": 22.42, "a": 8.481, "c": 5.76}, "vCPU_hours": 1.2, "longest_run": "Our DFT code, r²SCAN+D3 single point (16 atoms, 150 k-points, spin-polarised, light settings): 67 s on 4 vCPUs (AMD EPYC)"}, {"method": "r²SCAN+D4", "program": "our DFT code", "values": {"volume": 22.64, "a": 8.506, "c": 5.782}, "vCPU_hours": 1.2, "longest_run": "Our DFT code, r²SCAN+D4 single point (16 atoms, 96 k-points, spin-polarised, light settings): 3.0 min on 4 vCPUs (Intel Xeon)"}, {"method": "r²SCAN+rVV10", "program": "our DFT code", "values": {"volume": 22.56, "a": 8.496, "c": 5.773}, "vCPU_hours": 1.5, "longest_run": "Our DFT code, r²SCAN+rVV10 single point (32 atoms, 75 k-points, spin-polarised, light settings): 76 s on 16 vCPUs (AMD EPYC)"}], "hybrid functionals": [{"method": "B3LYP", "program": "our DFT code", "values": {"volume": 23.27, "a": 8.579, "c": 5.841}, "vCPU_hours": 2.8, "longest_run": "Our DFT code, B3LYP relaxation (16 atoms, 45 k-points, 5 steps): 6.5 min on 16 vCPUs (AMD EPYC)"}, {"method": "HSE06", "program": "our DFT code", "values": {"volume": 22.52, "a": 8.49, "c": 5.772}, "vCPU_hours": 3.5, "longest_run": "Our DFT code, HSE06 relaxation (16 atoms, 45 k-points, 4 steps): 8.6 min on 16 vCPUs (AMD EPYC)"}, {"method": "HSE06", "program": "VASP 6.6.1", "values": {"volume": 22.57, "a": 8.48, "c": 5.798}}, {"method": "HSE06+D3", "program": "our DFT code", "values": {"volume": 21.42, "a": 8.361, "c": 5.66}, "vCPU_hours": 3.7, "longest_run": "Our DFT code, HSE06+D3 relaxation (16 atoms, 45 k-points, 5 steps): 8.4 min on 16 vCPUs (Intel Xeon)"}, {"method": "HSEsol", "program": "our DFT code", "values": {"volume": 21.99, "a": 8.426, "c": 5.721}, "vCPU_hours": 3.3, "longest_run": "Our DFT code, HSEsol relaxation (16 atoms, 45 k-points, 5 steps): 8.6 min on 16 vCPUs (Intel Xeon)"}, {"method": "PBE0", "program": "our DFT code", "values": {"volume": 22.5, "a": 8.49, "c": 5.766}, "vCPU_hours": 2.3, "longest_run": "Our DFT code, PBE0 relaxation (16 atoms, 45 k-points, 4 steps): 4.8 min on 16 vCPUs (AMD EPYC)"}, {"method": "r²SCAN0", "program": "our DFT code", "values": {"volume": 22.49, "a": 8.487, "c": 5.768}, "vCPU_hours": 3.3, "longest_run": "Our DFT code, r²SCAN0 relaxation (16 atoms, 45 k-points, 4 steps): 8.4 min on 16 vCPUs (Intel Xeon)"}, {"method": "r²SCANh", "program": "our DFT code", "values": {"volume": 22.64, "a": 8.508, "c": 5.78}, "vCPU_hours": 3.5, "longest_run": "Our DFT code, r²SCANh relaxation (16 atoms, 45 k-points, 4 steps): 9.2 min on 16 vCPUs (AMD EPYC)"}]}, "without_a_value": [{"methods": ["AM05 in VASP", "SCAN in VASP", "OFR2 in VASP"], "why": "It gave no result. The electrons did not reach self-consistency."}, {"methods": ["revTPSS in VASP"], "why": "Our set-up doesn't run it."}, {"methods": ["r²SCAN-L in VASP"], "why": "Our set-up doesn't run it."}]}